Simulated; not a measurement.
{"formula": "LaPdF7", "space_group": "P2_1/c", "property": "spin–orbit splittings at the band edges", "method": {"name": "r²SCAN with spin–orbit coupling", "program": "dft", "known_error": "In our tests on 11 semiconductors with no atom heavier than tellurium, r²SCAN's split-off energies were typically 5% under the measured ones (in Carrier and Wei, arXiv:cond-mat/0403409), while its gaps are usually too narrow, and its spin splittings have had only one test against measurement (Sakano et al., arXiv:1205.3005)."}, "notes": ["The bands, and so the gap, were made self-consistent with spin–orbit coupling, with no atom moved.", "The crystal has an inversion, which with time reversal keeps every level twofold, so no band's spins are split.", "Coordinates of k are in the reciprocal axes of the conventional cell.", "The remaining notes are on the crystal's structure and ground state.", "In our tests on compounds of Rh, Ir, Pd, Pt or Au with oxygen or a halogen, the gap in r²SCAN was typically 30 to 50% narrower than HSE06's, which may itself be too wide."], "structure": {"cell": {"a": 9.208, "b": 5.572, "c": 12.336, "beta": 118.45}, "sites": [["La", "4e", 0.1903, 0.2375, 0.2635], ["Pd", "4e", 0.2736, 0.7439, 0.0421], ["F", "4e", 0.0379, 0.7432, 0.9531], ["F", "4e", 0.0379, 0.6121, 0.7291], ["F", "4e", 0.2619, 0.5674, 0.1707], ["F", "4e", 0.2796, 0.05, 0.4641], ["F", "4e", 0.2725, 0.0341, 0.1241], ["F", "4e", 0.2894, 0.5764, 0.4162], ["F", "4e", 0.4906, 0.2353, 0.3652]], "relaxed_in": "r²SCAN", "starting_structure": "a guess, made by putting other elements into another crystal's structure, and relaxing or resizing it with learned potentials"}, "values": {"r²SCAN_gap_without_the_coupling_eV": 2.55, "r²SCAN_gap_with_the_coupling_eV": 2.5, "valence_top_at": "Γ", "conduction_bottom_at": "near k = (0, 0.25, 0)", "valence_spin_splitting_meV": 0, "valence_spin_splitting_coefficient_α_eV_Å": 0, "conduction_spin_splitting_meV": 0, "conduction_spin_splitting_coefficient_α_eV_Å": 0}, "ground_state": {"method": "r²SCAN", "program": "dft", "energy_above_hull_meV_per_atom": 0, "magnetic_order": "none"}, "notes_on_the_results": {"notes": ["Without the coupling, neither edge is a threefold level that lies clear of the other bands, so no split-off energy is given."]}, "run_times": {"this_property": ["r²SCAN+SOC single point with band energies (36 atoms, 24 k-points, with a search for the band edges over many further k-points): 43 s on 16 vCPUs (AMD EPYC)."]}}